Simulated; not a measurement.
{"formula": "Al2Ge2O7", "space_group": "C2/c", "property": "point defect", "of": {"defect": "interstitial Ge"}, "method": {"name": "r²SCAN supercell at one k-point, searched from several starting structures in PBEsol, corrected for its size, and set against HSE06's band edges", "program": "VASP 6.6.1, with our DFT code for the band edges and the permittivity, and pydefect 0.10.1 for the correction", "known_error": "This sort of defect wasn't checked systematically, but donors' levels deeper than 0.1 eV were 0.4 eV from measured ones on average, and anion vacancies' 0.6 eV; formation energies were 0.5 eV off for Schottky and Frenkel pairs, nearly all in halides, and a like calculation of neutral oxygen vacancies was 0.8 eV off."}, "notes": ["Charges from +4 to 0 were calculated, in a supercell of 88 atoms whose images lie 9.8 Å apart. There, at one mean-value k-point, away from Γ, VASP relaxed 20 defect structures with PBEsol, and then, with r²SCAN, the best at each charge that the defect held. A relaxation stops, often at its first step in the second functional, once it is predicted to gain under 4 meV more in the first or 8 meV in the second, and that gain is counted. One that runs out of steps may have up to 50 meV left. The size correction (after Kumagai and Oba) uses a static permittivity of 6.1 to 9.1 by axis.", "The remaining notes are on the crystal's structure and ground state.", "The gap in r²SCAN is typically 20 to 30% too narrow, by our tests."], "caution": "Some of these results are doubtful; see the notes after them.", "structure": {"cell": {"a": 7.159, "b": 7.742, "c": 9.716, "beta": 110.5}, "sites": [["Al", "8f", 0.1706, 0.0769, 0.4788], ["Ge", "8f", 0.2406, 0.2518, 0.7945], ["O", "4e", 0, 0.6657, 0.25], ["O", "8f", 0.1008, 0.0831, 0.1026], ["O", "8f", 0.2111, 0.2723, 0.3714], ["O", "8f", 0.2135, 0.4314, 0.1016]], "relaxed_in": "r²SCAN", "starting_structure": "a measured one from the Crystallography Open Database"}, "values": {"host_band_gap_eV": 5.62, "stable_charges": [4, 2, 0], "further_charges_may_be_stable": true, "transition_levels": [{"charges": "+4/+2", "above_valence_band_eV": 1.46, "below_conduction_band_eV": 4.16}, {"charges": "+2/0", "above_valence_band_eV": 3.63, "below_conduction_band_eV": 1.99}], "formation_energy_with_fermi_level_at_valence_band_top_eV": {"+4": -5.75, "+3": -4.19, "+2": -2.83, "+1": 1.51, "0": 4.43}, "formation_energy_with_fermi_level_in_mid_gap_eV": 2.79, "growth_for_these_energies": {"favours_the_defect": "most", "chemical_potentials_from_elements_at_0_K_eV": {"Ge": 0.0}, "in_equilibrium_with": ["the phases into which the crystal would decompose, in its place", "elemental Ge"]}, "opposite_growth": {"chemical_potentials_from_elements_at_0_K_eV": {"Ge": -3.25}, "in_equilibrium_with": ["the phases into which the crystal would decompose, in its place", "O₂ gas at 1000 K and 1 bar", "solid Al₂GeO₅ (structure by analogy)"], "adds_to_formation_energy_eV": 3.25}, "capture_of_a_carrier": {"charge_before": 4, "captures": "electron", "zero_phonon_line_eV": 4.06, "relaxation_energy_eV": 2.48, "mean_phonon_energy_meV": null, "huang_rhys_factor": null, "classical_barrier_to_nonradiative_capture_eV": null, "emission_peak_if_radiative_eV": 1.58, "emission_width_at_300_K_eV": 0.85}}, "ground_state": {"method": "r²SCAN", "program": "our DFT code", "energy_above_hull_meV_per_atom": 28, "magnetic_order": "none"}, "notes_on_the_results": {"notes": ["Aligned by the mean electrostatic potential, HSE06's valence-band top lies 0.86 eV below r²SCAN's, and its conduction-band bottom 0.30 eV above r²SCAN's, whose gap is 4.46 eV with the supercell's settings. Unless it is said below, a deep level stays put while those edges move, so its depth changes by that edge's shift.", "The level (+4/+2) takes more than one electron at once (negative U), and there the charge +3 lies 0.10 eV higher. The level (+2/0) takes more than one electron at once (negative U), and there the charge +1 lies 0.72 eV higher.", "At a charge of +2, it has 2 O at 1.90 to 1.96 Å. At a charge of +4, it has 5 O at 1.81 to 1.96 Å, and 2 Al atoms have moved 1.1 to 1.2 Å off their sites. At a charge of 0, it has 1 O at 2.02 Å and 1 Ge at 2.40 Å, and 2 O atoms have moved 1.7 to 2.1 Å away from it.", "These energies put the crystal 28 meV per atom above its competing phases of other formulas, which is within the functional's error, so it is taken as level with them, which narrows the chemical potentials' range or fixes them.", "At a charge of +4 the defect can capture an electron from the conduction-band bottom, which frees 4.06 eV. The atoms then rearrange, by 36.4 amu^½ Å in mass-weighted distance, and give 2.48 eV to phonons, so the emission peaks at 1.58 eV. Of that relaxation, 0.18 eV is the correction for the cell's size, mostly for the ions' polarisation beyond it. The motion and its forces are only those within the cell. An atom moves by 1.5 Å or more, so that distance is too long if a like site lies nearer. By the forces that set off that motion, the phonons' mean energy is 14 meV, and so the Huang–Rhys factor is 177. That makes the band 0.44 eV wide at half its height in the cold, and 0.85 eV at 300 K. The two states' parabolas cross 0.25 eV up, which is the classical barrier to capture without light. Any error in HSE06's gap passes into these energies. This capture is at the level (+4/+3), 1.56 eV above the valence-band top and 4.06 eV below the conduction-band bottom. That isn't among the levels above, since the state at a charge of +3 misses being stable by 0.10 eV where it comes nearest. In that state, with one unpaired electron and 57% of the atoms' spin on one Ge and one O, it has 3 O at 1.81 to 2.11 Å. One pair of parabolas doesn't describe so long a move, so the phonons' energy, the Huang–Rhys factor and the barrier can't be trusted. In our tests in GaN, this method's emission peaks were 0.15 to 0.9 eV too low.", "No run was made at a negative charge, since the search stops where PBEsol shows no level of the defect's own for more electrons, so such a state isn't ruled out.", "O₂ is taken as no richer than at 1000 K and 1 bar, and all else is at 0 K. With the Fermi level less than 1.44 eV above the valence-band top its energy is below zero, so it would form until it had pushed the Fermi level back.", "The size correction reaches 4.3 eV, so the energy at a charge of +4 and +3 is less sure. Each charge's spin was chosen in PBEsol, at a k-point that splits degenerate levels, so a higher one may be the true one. Only its likeliest places were calculated, so a lower one may have been missed. Only the nearest neighbours are listed, so longer bonds may be left out. HSE06 often makes so wide a gap too narrow, by a few tenths of an eV or, in the widest, by over 2 eV, so levels may lie further from one edge or both than is given, and one just inside the true gap may be missed. The edges' error also passes into the formation energies of charged states, and of those with a shallow or localised carrier."]}, "run_times": {"this_property": ["Our DFT code, r²SCAN single point (22 atoms, 45 k-points): 7 s on 4 vCPUs (AMD EPYC 9R45).", "Our DFT code, HSE06 single point with band energies (22 atoms, 30 k-points, bands at 1 k-point): 48 s on 16 vCPUs (AMD EPYC).", "Our DFT code, r²SCAN single point with band energies (22 atoms, 75 k-points, bands at 4 k-points): 14 s on 4 vCPUs (AMD EPYC).", "Our DFT code, r²SCAN DFPT Γ-point phonons, permittivity and Born charges with their ground state (22 atoms, 45 k-points, further k-points of its own for the field's response): 35 s on 16 vCPUs (AMD EPYC).", "pydefect, finite-size charge corrections, 21 runs: 2 to 4 s each on 4 vCPUs, summing to 48 s.", "Its runs, timed or not, include those on the perfect crystal, and any on an element, but not those behind its hull of competing phases."]}}